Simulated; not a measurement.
{"material": "HfSi₂ on CdS(10-10)", "family": "semiconductors under one contact", "design": {"semiconductor": "CdS", "face": "(10-10)", "contact": "HfSi2"}, "name": "HfSi₂ on CdS(10-10)", "semiconductor": "CdS", "semiconductor_face": "(10-10)", "contact": "HfSi2", "contact_structure": "C49", "contact_space_group": "Cmcm", "spin": "none, so any magnetic order is left out", "terminating_element": null, "segregated_element": null, "method": "Periodic cells of alternating semiconductor and contact, each with two interfaces and its own orientation of the contact, which takes the strain. The learned potential PET-MAD chose each cell's endings and arrangement. Our DFT code then relaxed all but the semiconductor's middle in r²SCAN (PAW, 480 eV). A barrier joins r²SCAN's Fermi level to the bulk's HSE06 band edges through the electrostatic potential in that middle, with spin–orbit coupling in the valence edge. It and the interface energy are means of the cell's two interfaces. The interface energy is against the bulk semiconductor and the strained contact, whose strain energy is the learned potential's, at the chemical potentials given, which are in the middle of any range that is left free, and against the pure element for any added atoms. That with no reservoir has each cell at the potentials that favour it least, of those that the two crystals allow. A relaxation has settled once its forces are under 0.12 eV/Å and the next step promises under 0.03 eV, or once they are under 0.35 eV/Å and two steps have gained under 0.03 eV.", "check_against_measurements": {"summary": "The calculated electron barriers were compared with 84 published values, for cleanly laid metals and a few silicides on 16 semiconductors, and their difference between two semiconductors under one contact was 0.42 eV off (root mean square), or 0.38 eV without two partly finished cases. Diamond, SiC, GaN and ZnO were then set aside, as their barriers had been 0.6 to 1.2 eV off in separate checks of changing the contact, and on the other eleven it was 0.30 eV off, against 0.58 eV for predicting none, with barriers that were 0.16 eV too low on average, and nearly 0.4 eV on ZnS, ZnTe and CdTe. The difference between two contacts on one III–V crystal was worse than predicting none, and so was that between two nitrides or other such compounds on Si or Ge. On Ge, counting a later comparison, six of the seven contacts that were calculated under 0.35 eV measure 0.49 to 0.60. The ordered alloys, InAs, GaSb, AlSb, AlP, BP, BAs, BeTe, CdSe, the polar faces of CdS, compound contacts on any of these but Si and Ge, hole barriers, interface energies and the effect of changing the face are unchecked.", "properties": {"electron barrier": {"bar": "missed, with an error in a change of 0.42 eV, against a bar of 0.40 and 1.50 for predicting no change, once two partly finished cases are counted", "least_change_taken_as_resolved": "0.45 eV"}}, "failed": {"a barrier's change between two contacts on one III–V crystal": "an error in a change of 0.22 eV, against a bar of 0.40 and 0.17 for predicting no change", "a barrier's change between two nitrides or other such compounds on Si or Ge": "an error in a change of 0.36 eV, against a bar of 0.40 and 0.26 for predicting no change"}}, "notes": ["every interface is clean and at 0 K; the search lets the outer 3 to 4 Å of each crystal mix, which for a reactive metal can take up most or all of the contact, as that may be only 11 Å thick", "the search is short and can miss the lowest arrangement, and the barriers have no image lowering or band bending", "the k-mesh is shifted to leave out the zone's centre, so states at a band's very edge aren't sampled; a negative barrier means that the Fermi level lies in the band, and its size is rough", "VASP supplied the band edges' small steps from the k-mesh to the true extrema, and the spin–orbit shift"], "caution": "Some of these results are doubtful; see the notes after them.", "electron_barrier_eV": 0.12, "hole_barrier_eV": 2.04, "hse06_band_gap_eV": 2.16, "interface_energy_J_per_m2": -0.57, "interface_energy_with_no_reservoir_J_per_m2": 0.33, "values_are": "means over the cells", "cells_without_a_result": 0, "barrier_standard_error_eV": 0.14, "barrier_standard_error_is": "from the 0.14 eV by which such a contact's cells usually scatter", "chemical_potentials_against_the_elements_eV": {"Cd": -0.81, "S": -0.81, "Hf": -0.84, "Si": -0.42}, "cells": [{"contact_face": "(010)", "contact_strains_percent": [-2.5, -6.7], "area_angstrom2": 84.8, "formula": "Cd38Hf28S43Si43", "electron_barrier_eV": 0.12, "hole_barrier_eV": 2.04, "interface_energy_J_per_m2": -0.57, "depth_of_the_deepest_atom_whose_bonding_differs_from_the_bulks_angstrom": 4.1, "k_mesh": [4, 4, 1], "largest_force_eV_per_angstrom": 0.045, "relaxation_settled": true, "thickest_mixed_layer_angstrom": 0.2, "contact_atoms": 71, "contact_atoms_over_3.6_angstrom_from_the_semiconductors": 39, "structure_from_the_learned_potential": {"lattice_angstrom": [[4.17, 6.778, 0.0], [-8.341, 6.778, 0.0], [-4.027, 2.991, 38.285]], "species": ["Si", "Si", "Si", "Si", "Si", "Si", "Si", "Si", "Si", "Si", "Si", "Si", "Si", "Si", "Hf", "Hf", "Hf", "Hf", "Hf", "Hf", "Hf", "S", "S", "S", "S", "S", "S", "Si", "Cd", "Cd", "Cd", "Cd", "S", "S", "S", "Cd", "Cd", "Cd", "S", "Cd", "S", "Cd", "S", "Cd", "S", "Cd", "S", "Cd", "S", "Cd", "S", "Cd", "S", "Cd", "S", "Cd", "S", "Cd", "S", "Cd", "S", "Cd", "S", "Cd", "S", "Cd", "S", "Cd", "S", "Cd", "S", "Cd", "S", "Cd", "S", "Cd", "S", "Cd", "S", "Cd", "S", "Cd", "S", "Cd", "S", "S", "Cd", "Cd", "S", "S", "Cd", "Cd", "Cd", "Cd", "Cd", "S", "Cd", "S", "S", "S", "S", "S", "S", "Hf", "Hf", "Hf", "Hf", "Hf", "Hf", "Hf", "Si", "Si", "Si", "Si", "Si", "Si", "Si", "Si", "Si", "Si", "Si", "Si", "Si", "Si", "Hf", "Hf", "Hf", "Hf", "Hf", "Hf", "Hf", "Si", "Si", "Si", "Si", "Si", "Si", "Si", "Si", "Si", "Si", "Si", "Si", "Si", "Si", "Hf", "Hf", "Hf", "Hf", "Hf", "Hf", "Hf"], "cartesian_positions_angstrom": [[1.48, 4.552, -15.413], [-3.885, 13.257, -15.407], [-1.499, 2.616, -15.407], [-3.281, 5.516, -15.404], [-0.307, 7.455, -15.393], [0.883, 2.128, -15.386], [-0.898, 5.036, -15.384], [-5.074, 8.419, -15.376], [2.075, 6.972, -15.377], [-2.094, 10.354, -15.366], [-5.669, 5.997, -15.368], [0.289, 9.877, -15.361], [-4.479, 10.84, -15.348], [-2.686, 7.939, -15.347], [-0.601, 1.162, -13.269], [-2.362, 4.084, -13.257], [0.588, 5.981, -13.252], [-6.02, 9.897, -13.247], [-4.164, 6.933, -13.247], [-3.0, 11.828, -13.23], [-1.178, 8.89, -13.212], [-6.597, 7.444, -12.296], [2.946, 5.554, -12.231], [1.235, 8.438, -12.24], [-4.736, 4.567, -12.218], [-1.764, 6.463, -12.216], [-0.023, 3.572, -12.209], [-3.624, 9.38, -12.157], [-5.078, 8.397, -10.05], [-2.154, 9.746, -9.988], [0.509, 9.216, -9.662], [-6.163, 6.912, -8.078], [-2.148, 4.001, -7.993], [2.048, 4.069, -7.968], [-2.189, 11.117, -7.824], [-2.071, 6.396, -7.391], [2.156, 6.399, -7.294], [-4.28, 3.479, -6.612], [0.015, 7.597, -6.676], [-4.247, 10.184, -6.625], [-4.072, 7.603, -6.57], [-0.007, 3.357, -6.658], [0.073, 0.795, -6.657], [0.0, 6.781, -4.214], [0.0, 4.226, -4.214], [-4.17, 6.781, -4.214], [-4.17, 4.226, -4.214], [0.0, 0.003, -4.214], [-4.17, 11.004, -4.214], [-2.085, 3.392, -3.01], [2.085, 7.615, -3.01], [-2.085, 10.169, -3.01], [-2.085, 7.615, -3.01], [2.085, 3.392, -3.01], [-6.256, 7.615, -3.01], [2.085, 6.781, -0.602], [2.085, 4.226, -0.602], [-2.085, 6.781, -0.602], [-2.085, 4.226, -0.602], [-6.256, 6.781, -0.602], [-2.085, 11.004, -0.602], [0.0, 3.392, 0.602], [0.0, 0.837, 0.602], [-4.17, 3.392, 0.602], [0.0, 7.615, 0.602], [-4.17, 10.169, 0.602], [-4.17, 7.615, 0.602], [0.0, 0.003, 3.01], [-4.17, 11.004, 3.01], [0.0, 6.781, 3.01], [0.0, 4.226, 3.01], [-4.17, 6.781, 3.01], [-4.17, 4.226, 3.01], [2.085, 3.392, 4.214], [-6.256, 7.615, 4.214], [-2.085, 3.392, 4.214], [2.085, 7.615, 4.214], [-2.085, 10.169, 4.214], [-2.085, 7.615, 4.214], [-6.22, 6.815, 6.636], [-2.203, 11.021, 6.536], [2.132, 6.766, 6.585], [1.96, 4.176, 6.69], [-2.041, 6.831, 6.638], [-2.109, 4.261, 6.626], [0.059, 7.785, 7.797], [-0.135, 3.282, 7.945], [-4.254, 3.552, 7.829], [-4.122, 7.632, 7.928], [0.021, 0.734, 7.948], [-4.304, 10.217, 7.963], [-4.152, 5.73, 9.669], [-4.806, 12.519, 9.75], [-2.332, 11.002, 9.778], [0.83, 6.549, 9.81], [-0.569, 4.432, 10.193], [1.703, 4.142, 11.365], [-4.928, 8.022, 12.14], [-3.198, 5.165, 12.173], [-1.936, 9.958, 12.204], [-1.38, 2.149, 12.193], [-3.673, 12.87, 12.206], [-0.178, 7.124, 12.211], [-0.81, 4.6, 13.077], [2.252, 6.618, 13.161], [-4.309, 10.433, 13.189], [1.02, 1.684, 13.194], [-2.575, 7.551, 13.208], [0.45, 9.481, 13.212], [-5.518, 5.625, 13.227], [0.726, 5.59, 15.219], [-5.831, 9.484, 15.262], [0.131, 3.19, 15.272], [-2.245, 3.672, 15.287], [3.111, 5.124, 15.293], [-0.459, 0.764, 15.298], [-1.65, 6.078, 15.3], [-1.06, 8.508, 15.304], [-2.846, 11.414, 15.312], [-4.033, 6.58, 15.323], [-3.446, 9.004, 15.339], [1.326, 8.018, 15.332], [-4.631, 4.155, 15.344], [-6.418, 7.066, 15.345], [-1.354, 2.218, 17.453], [-0.164, 7.048, 17.442], [-3.134, 5.117, 17.458], [-1.95, 9.958, 17.466], [-4.928, 8.03, 17.467], [-3.738, 12.87, 17.461], [1.617, 4.156, 17.421], [0.433, 9.472, 18.32], [-2.541, 7.536, 18.324], [-5.522, 5.606, 18.315], [-4.343, 10.452, 18.31], [1.027, 1.743, 18.315], [2.216, 6.569, 18.305], [-0.751, 4.635, 18.325], [1.326, 8.015, 19.883], [-1.647, 6.084, 19.896], [-4.633, 4.151, 19.888], [-3.441, 8.999, 19.88], [-6.421, 7.06, 19.88], [3.106, 5.122, 19.885], [0.137, 3.184, 19.899], [-1.057, 8.507, 20.752], [-4.036, 6.575, 20.747], [-2.848, 11.417, 20.758], [-5.822, 9.48, 20.756], [-0.463, 0.76, 20.76], [0.731, 5.602, 20.782], [-2.249, 3.662, 20.756]]}, "structure_relaxed_in_r2scan": {"lattice_angstrom": [[4.17, 6.778, 0.0], [-8.341, 6.778, 0.0], [-4.037, 2.981, 38.312]], "species": ["Si", "Si", "Si", "Si", "Si", "Si", "Si", "Si", "Si", "Si", "Si", "Si", "Si", "Si", "Hf", "Hf", "Hf", "Hf", "Hf", "Hf", "Hf", "S", "S", "S", "S", "S", "S", "Si", "Cd", "Cd", "Cd", "Cd", "S", "S", "S", "Cd", "Cd", "Cd", "S", "Cd", "S", "Cd", "S", "Cd", "S", "Cd", "S", "Cd", "S", "Cd", "S", "Cd", "S", "Cd", "S", "Cd", "S", "Cd", "S", "Cd", "S", "Cd", "S", "Cd", "S", "Cd", "S", "Cd", "S", "Cd", "S", "Cd", "S", "Cd", "S", "Cd", "S", "Cd", "S", "Cd", "S", "Cd", "S", "Cd", "S", "S", "Cd", "Cd", "S", "S", "Cd", "Cd", "Cd", "Cd", "Cd", "S", "Cd", "S", "S", "S", "S", "S", "S", "Hf", "Hf", "Hf", "Hf", "Hf", "Hf", "Hf", "Si", "Si", "Si", "Si", "Si", "Si", "Si", "Si", "Si", "Si", "Si", "Si", "Si", "Si", "Hf", "Hf", "Hf", "Hf", "Hf", "Hf", "Hf", "Si", "Si", "Si", "Si", "Si", "Si", "Si", "Si", "Si", "Si", "Si", "Si", "Si", "Si", "Hf", "Hf", "Hf", "Hf", "Hf", "Hf", "Hf"], "cartesian_positions_angstrom": [[1.492, 4.556, -15.416], [-3.874, 13.26, -15.416], [-1.491, 2.624, -15.416], [-3.272, 5.528, -15.407], [-0.294, 7.468, -15.4], [0.895, 2.131, -15.395], [-0.89, 5.044, -15.393], [-5.063, 8.431, -15.379], [2.083, 6.978, -15.394], [-2.085, 10.366, -15.37], [-5.659, 6.007, -15.373], [0.299, 9.886, -15.372], [-4.467, 10.845, -15.357], [-2.678, 7.952, -15.352], [-0.598, 1.167, -13.279], [-2.353, 4.09, -13.261], [0.598, 5.995, -13.262], [-6.004, 9.905, -13.247], [-4.148, 6.952, -13.245], [-2.995, 11.83, -13.231], [-1.182, 8.901, -13.219], [-6.607, 7.443, -12.275], [2.945, 5.571, -12.226], [1.249, 8.445, -12.225], [-4.723, 4.588, -12.206], [-1.745, 6.465, -12.22], [-0.014, 3.572, -12.201], [-3.61, 9.393, -12.113], [-5.126, 8.453, -10.077], [-2.18, 9.792, -9.99], [0.477, 9.175, -9.696], [-6.165, 6.915, -8.129], [-2.141, 4.039, -7.964], [2.051, 4.077, -7.965], [-2.189, 11.118, -7.793], [-2.065, 6.432, -7.383], [2.162, 6.411, -7.294], [-4.264, 3.48, -6.633], [0.03, 7.614, -6.647], [-4.249, 10.169, -6.63], [-4.087, 7.604, -6.563], [-0.015, 3.351, -6.677], [0.073, 0.798, -6.64], [0.0, 6.781, -4.214], [0.0, 4.226, -4.214], [-4.17, 6.781, -4.214], [-4.17, 4.226, -4.214], [0.0, 0.003, -4.214], [-4.17, 11.004, -4.214], [-2.085, 3.392, -3.01], [2.085, 7.615, -3.01], [-2.085, 10.169, -3.01], [-2.085, 7.615, -3.01], [2.085, 3.392, -3.01], [-6.256, 7.615, -3.01], [2.085, 6.781, -0.602], [2.085, 4.226, -0.602], [-2.085, 6.781, -0.602], [-2.085, 4.226, -0.602], [-6.256, 6.781, -0.602], [-2.085, 11.004, -0.602], [0.0, 3.392, 0.602], [0.0, 0.837, 0.602], [-4.17, 3.392, 0.602], [0.0, 7.615, 0.602], [-4.17, 10.169, 0.602], [-4.17, 7.615, 0.602], [0.0, 0.003, 3.01], [-4.17, 11.004, 3.01], [0.0, 6.781, 3.01], [0.0, 4.226, 3.01], [-4.17, 6.781, 3.01], [-4.17, 4.226, 3.01], [2.085, 3.392, 4.214], [-6.256, 7.615, 4.214], [-2.085, 3.392, 4.214], [2.085, 7.615, 4.214], [-2.085, 10.169, 4.214], [-2.085, 7.615, 4.214], [-6.213, 6.806, 6.632], [-2.207, 11.026, 6.527], [2.134, 6.775, 6.585], [1.963, 4.189, 6.674], [-2.056, 6.834, 6.64], [-2.119, 4.27, 6.619], [0.05, 7.792, 7.754], [-0.135, 3.302, 7.946], [-4.26, 3.574, 7.832], [-4.129, 7.635, 7.925], [0.028, 0.758, 7.912], [-4.299, 10.227, 7.97], [-4.164, 5.78, 9.728], [-4.82, 12.545, 9.738], [-2.331, 11.013, 9.817], [0.803, 6.559, 9.792], [-0.599, 4.446, 10.168], [1.691, 4.141, 11.325], [-4.939, 8.037, 12.12], [-3.202, 5.16, 12.161], [-1.92, 9.937, 12.176], [-1.372, 2.149, 12.172], [-3.675, 12.868, 12.18], [-0.151, 7.095, 12.208], [-0.817, 4.594, 13.097], [2.266, 6.623, 13.196], [-4.289, 10.421, 13.204], [1.007, 1.677, 13.211], [-2.575, 7.54, 13.211], [0.464, 9.47, 13.204], [-5.522, 5.624, 13.225], [0.728, 5.585, 15.241], [-5.828, 9.479, 15.273], [0.135, 3.188, 15.286], [-2.24, 3.666, 15.296], [3.115, 5.115, 15.304], [-0.458, 0.758, 15.318], [-1.648, 6.068, 15.312], [-1.058, 8.504, 15.305], [-2.842, 11.414, 15.32], [-4.029, 6.576, 15.325], [-3.445, 8.998, 15.342], [1.324, 8.015, 15.343], [-4.627, 4.147, 15.341], [-6.415, 7.068, 15.352], [-1.356, 2.213, 17.469], [-0.163, 7.049, 17.456], [-3.132, 5.116, 17.474], [-1.953, 9.96, 17.478], [-4.927, 8.026, 17.479], [-3.734, 12.867, 17.481], [1.621, 4.148, 17.441], [0.432, 9.471, 18.34], [-2.541, 7.538, 18.339], [-5.52, 5.602, 18.344], [-4.341, 10.446, 18.337], [1.029, 1.738, 18.337], [2.216, 6.563, 18.326], [-0.75, 4.631, 18.335], [1.331, 8.016, 19.899], [-1.646, 6.08, 19.902], [-4.63, 4.146, 19.909], [-3.44, 8.993, 19.9], [-6.42, 7.06, 19.902], [3.107, 5.121, 19.905], [0.138, 3.185, 19.911], [-1.055, 8.503, 20.754], [-4.032, 6.569, 20.752], [-2.848, 11.414, 20.758], [-5.823, 9.48, 20.762], [-0.461, 0.761, 20.769], [0.733, 5.602, 20.786], [-2.246, 3.66, 20.764]]}}], "notes_on_the_results": {"notes": ["in cell 1 the two interfaces together are rich in the semiconductor's anions, as the search could choose among a face's endings and add atoms; a real contact with fewer to draw on could have another barrier", "at electron barriers under 0.18 eV the Fermi level is inside r²SCAN's own conduction band, whose electrons may hold the barrier up", "a negative interface energy may mean that the two crystals gain by reacting, or may come from where a free chemical potential was put in its range. The barrier is that of the arrangements found, and another search could give a different one", "the search could add or remove atoms at the chemical potentials given, as if from a reservoir, and the interface energy includes what that gained; had the two crystals been their only source, with pure elements left over, the same cells would give 0.33 J/m², or less if those elements reacted in turn", "the calculated gap is 0.2 to 0.4 eV narrower than the measured one"]}, "run_times": ["structure search with the learned potential PET-MAD (152 atoms): 1,074 s on 16 vCPUs (AMD EPYC).", "r²SCAN relaxation in our DFT code (152 atoms): 178 s on 16 vCPUs (AMD EPYC).", "r²SCAN single point in our DFT code (152 atoms): 2,475 s on 16 vCPUs (AMD EPYC)."]}